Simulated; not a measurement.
{"formula": "Zr2PdGa", "space_group": "Amm2", "property": "orbital make-up of the electronic states", "method": {"name": "r²SCAN, with Löwdin's projections of the states", "program": "our DFT code", "known_error": "In our tests on 61 crystals, our DFT code and VASP agreed within 0.05 eV on a centre and 1 point on a share nine times in ten, but another choice of orbitals often changes a share by 10 to 60% of itself, and typically moves a centre by 0.1 eV, or by 0.3 for an early metal's d and 0.7 for a metal's p."}, "notes": ["Our DFT code projects the states on free atoms' orbitals, made orthogonal by Löwdin's method, and our own script averages over energy, so counts and shares are approximate.", "A shell's centre is the mean energy of the middle 80% of its filled states, over all its element's atoms, and its marks are the means around their 10% and 90% points. Its count includes its share of the bonds, so a formally empty shell has one too.", "Energies are from the Fermi level, and states are counted down to −12 eV, or −17 for Zr 4d, Ga 4s and Ga 4p. A shell may have gaps between its marks, so its centre is a mean and needn't be a level. Weight in a distant band can pull a mark far out, and the centre too.", "Densities of states are of both spins, and are converged to about 5%, except beside narrow peaks and in dips. Those at the Fermi level are averaged over about 0.1 eV, so beside a steep edge they take in its tail.", "The rest of the states lies in shells that aren't named, such as most elements' outer s, or in no orbital, as between the atoms. Most metals' empty p shells aren't projected on, so their neighbours' counts and shares take in part of that weight."], "caution": "The crystal's structure or ground state is in some doubt; see the notes after the results.", "values": {"filled_shells": {"Zr 4d": {"electrons_per_atom": 2.9, "centre_eV": -1.92, "lower_mark_eV": -4.9, "upper_mark_eV": -0.3}, "Pd 4d": {"electrons_per_atom": 9.1, "centre_eV": -3.92, "lower_mark_eV": -4.6, "upper_mark_eV": -2.6}, "Ga 4s": {"electrons_per_atom": 1.2, "centre_eV": -6.72, "lower_mark_eV": -8.1, "upper_mark_eV": -2.7}, "Ga 4p": {"electrons_per_atom": 2.5, "centre_eV": -2.42, "lower_mark_eV": -5.0, "upper_mark_eV": -0.6}}, "states_at_the_fermi_level_per_eV_per_atom": 0.84, "mean_states_per_eV_per_atom_in_ranges_from_the_fermi_level": {"−1.5 to 0 eV": 0.76, "−0.3 to 0 eV": 0.83, "0 to 0.3 eV": 0.9, "0 to 1.5 eV": 0.76}, "shares_at_the_fermi_level_percent": {"Zr 4d": 72, "Ga 4p": 9, "Pd 4d": 8, "Ga 4s": 1, "the rest": 10}, "states_at_the_fermi_level_per_eV_per_atom_of_its_element": {"Zr 4d": 1.21, "Pd 4d": 0.28, "Ga 4s": 0.021, "Ga 4p": 0.31}}, "structure": {"cell": {"a": 4.222, "b": 3.439, "c": 10.529}, "sites": [["Zr", "2a", 0, 0, 0], ["Zr", "2b", 0.5, 0, 0.3006], ["Pd", "2a", 0, 0, 0.7247], ["Ga", "2b", 0.5, 0, 0.5698]], "relaxed_in": "r²SCAN", "starting_structure": "a calculated one from the Alexandria database"}, "ground_state": {"method": "r²SCAN", "program": "our DFT code", "energy_above_hull_meV_per_atom": 65, "magnetic_order": "ferromagnetic", "kind_of_order_is_decided_in_this_method": false}, "notes_on_the_results": {"notes": ["Within 1.5 eV of the Fermi level the density of states, per eV and atom and averaged over about 0.1 eV, is highest (1.17) at −0.80 eV. It stays above half of that from −1.03 to +1.28 eV. Within 1.5 eV of the Fermi level it is lowest (0.46) at −1.15 eV.", "The remaining notes are on the crystal's structure and ground state.", "The magnetic order is undecided, since the lowest states are too close to rank with confidence. DFT often gives a metal weak moments that the real one lacks, so this one's may not be real."]}, "run_times": {"this_property": ["Our DFT code, r²SCAN single point with density of states (4 atoms, 1,089 k-points, 6,400-point k-mesh for the density of states, spin-polarised): 61 s on 16 vCPUs (AMD EPYC)."]}}